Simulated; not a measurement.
{"formula": "Cu(NH3)2Br", "space_group": "C2/c", "property": "surface energy and band edges", "of": {"face": "(0 1 0)", "termination": "2 H, with H2Br at 0.77 Å beneath it as cut"}, "method": {"name": "r²SCAN+rVV10 on a slab, with HSE06 for the band edges that are marked so", "program": "dft", "known_error": "In our tests on ten faces, ionisation energies were on average 0.4 eV off in HSE06 and 0.8 in r²SCAN, and up to 1.1 and 1.7 too low (MgO), and seven faces' affinities 0.3 and 0.4 eV off on average, and up to 0.9 and 1.2; the surface energy is untested."}, "notes": ["Layers, chains or molecules can stay where the learned potential left them, with forces under the limit, so the outer atoms' moves are unsure.", "The cut breaks only hydrogen bonds, 11.7 H···Br (2.62 Å) per nm², for the two new faces together.", "The slab is bare and stoichiometric. A learned potential (PET-OMat) chose its cut and starting positions, from which r²SCAN+rVV10 relaxed it, with its middle held. A reconstruction may have been missed.", "The remaining notes are on the crystal's structure and ground state.", "r²SCAN+rVV10 puts Cu's and Ag's filled d levels too high, so such a compound's gap is typically 0.6 to 1.1 eV too narrow, and can close."], "values": {"surface_energy_J_per_m2": 0.19, "ionisation_energy_eV": 3.88, "electron_affinity_eV": 1.57, "ionisation_energy_hse06_eV": 4.66, "electron_affinity_hse06_eV": 1.16, "gap_at_face_eV": 2.32, "tensile_surface_stress_averaged_over_directions_N_per_m": 0.2, "outer_atoms_move_out_from_slab_middle_A": {"H": -0.01}}, "structure": {"cell": {"a": 6.652, "b": 12.671, "c": 5.655, "beta": 114.31}, "sites": [["Cu", "4a", 0, 0, 0], ["N", "8f", 0.1731, 0.1236, 0.0924], ["H", "8f", 0.0856, 0.1915, 0.0773], ["H", "8f", 0.216, 0.3806, 0.7172], ["H", "8f", 0.2383, 0.3689, 1.0181], ["Br", "4e", 0, 0.3701, 0.25]], "relaxed_in": "r²SCAN+rVV10", "starting_structure": "a measured one from the Crystallography Open Database", "slab": {"atoms": 60, "thickness_A": 19.0, "surface_cell": {"a": 5.66, "b": 6.65, "gamma": 114.3}}}, "ground_state": {"method": "r²SCAN+rVV10", "program": "dft", "energy_above_hull_meV_per_atom": 21, "magnetic_order": "none"}, "run_times": {"this_property": ["The learned potential PET-OMat, first guess at the structure, which DFT may not use (20 atoms): 11 s on 4 vCPUs (AMD EPYC).", "The learned potential PET-OMat, screening and relaxations of candidate slabs, 3 runs (at most 128 atoms): from 2.8 min (1 face) to 17 min (13 faces) on 16 vCPUs (AMD EPYC), summing to 27 min.", "r²SCAN+rVV10 relaxation in a fixed cell, 6 runs (cell with vacuum): from 14 s (40 atoms, 9 k-points, 5 steps) to 3.0 min (120 atoms, 6 k-points, 8 steps) on 16 vCPUs (Intel Xeon), summing to 7.6 min.", "r²SCAN+rVV10 single point, 9 runs: from 11 s (40 atoms, 16 k-points, cell with vacuum) to 1.7 min (160 atoms, 6 k-points, cell with vacuum) on 16 vCPUs (Intel Xeon), summing to 4.8 min.", "r²SCAN+rVV10 single point, 3 runs: from 12 s (20 atoms, 4×4×4 k-mesh) to 25 s (20 atoms, 60 k-points) on 4 vCPUs, summing to 50 s.", "r²SCAN+rVV10 single point with band energies, 3 runs (cell with vacuum): from 32 s (60 atoms, 12 k-points, bands at 29 k-points) to 3.0 min (160 atoms, 6 k-points, bands at 17 k-points) on 16 vCPUs (Intel Xeon), summing to 4.5 min.", "r²SCAN+rVV10 single point with band energies, 2 runs (20 atoms, bands at 1 k-point): 9 s (36 k-points) and 13 s (48 k-points) on 4 vCPUs (Intel Xeon).", "HSE06 single point with band energies (20 atoms, 48 k-points, bands at 1 k-point): 24 s on 16 vCPUs (Intel Xeon).", "HSE06 single point, 3 runs (cell with vacuum): from 20 s (40 atoms, 6 k-points) to 4.0 min (120 atoms, 4 k-points) on 16 vCPUs, summing to 5.0 min.", "Together these used 13 vCPU-hours.", "These runs were for 3 cuts of its faces together."]}}